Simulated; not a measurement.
{"formula": "Hf4GaSi3", "space_group": "Pmm2", "property": "relaxed structure and formation energy", "method": {"name": "r²SCAN", "program": "dft", "known_error": "On alloys and other crystals with few anions or none in our tests, it missed measured formation enthalpies by 0.05 eV per atom and volumes by 1.5% on average. Its competing phases and elements may have used one too. Put on one zero, their energies agreed within 0.13 meV per atom in nine of ten, but about one magnetic run in fifty ended in another state."}, "notes": ["A learned potential took the relaxation's first steps, and DFT finished it. No distortion of lower symmetry was looked for, except any that an order of spins or orbitals brings, so the crystal may be unstable against one.", "The values with spin–orbit coupling rest on a further run, with no atom moved. All the others leave it out.", "The hull is built from a list of measured and predicted phases of these elements, in the same method. Most of those were relaxed by a learned potential and then loosely by DFT, which in a few left the potential's cell as it was.", "In our tests the cohesive energies of 22 transition metals missed by 0.4 eV per atom on average, and a compound carries its elements' errors in proportion.", "The states at the Fermi level are averaged over about 0.1 eV.", "A label such as Hf1 counts that element's sites, in the structure's order.", "The formation energy is relative to hcp Hf, α-Ga and diamond Si.", "Our list of phases has no other structure of this formula, so none was compared."], "values": {"formation_energy_eV_per_atom": -0.804, "energy_above_hull_meV_per_atom": 2, "cohesive_energy_eV_per_atom": 6.09, "band_gap_eV": 0.0, "states_at_fermi_level_per_eV_per_atom": 0.36, "unenhanced_sommerfeld_coefficient_mJ_per_K2_per_mol_of_atoms": 0.84, "density_g_per_cm3": 10.45, "volume_Å3_per_atom": 17.25, "magnetic_order": "none", "formation_energy_with_spin_orbit_eV_per_atom": -0.807, "band_gap_with_spin_orbit_eV": 0.0, "states_at_fermi_level_with_spin_orbit_per_eV_per_atom": 0.35, "dimensions_of_bonding": 3, "is_polar": true, "nearest_neighbours_Å": {"Si–Si": 2.43, "Ga–Si": 2.45, "Hf–Si": 2.69}, "neighbours": {"Hf1": "6 Si (4 at 2.72 and 2 at 2.87 Å), 1 Ga at 2.74 Å and 6 Hf (4 at 3.35 and 2 at 3.41 Å)", "Hf2": "7 Si (5 at 2.72 and 2 at 2.89 Å) and 6 Hf (4 at 3.33 and 2 at 3.41 Å)", "Hf3": "5 Si (1 at 2.69 and 4 at 2.73 Å), 2 Ga at 2.94 Å and 6 Hf (4 at 3.33 and 2 at 3.49 Å)", "Hf4": "3 Si (1 at 2.70 and 2 at 2.92 Å), 4 Ga at 2.73 Å and 6 Hf (4 at 3.35 and 2 at 3.49 Å)", "Ga": "2 Si at 2.45 Å (100° apart) and 7 Hf (4 at 2.73, 1 at 2.74 and 2 at 2.94 Å)", "Si1": "2 Ga at 2.45 Å (100° apart) and 7 Hf (1 at 2.72, 4 at 2.73 and 2 at 2.92 Å)", "Si2 and Si3": "2 Si at 2.43 Å (101° apart) and 7 Hf at 2.69 to 2.89 Å"}, "shortest_distances_of_other_pairs_Å": {"Ga–Ga": 3.73}, "lowest_mixture_of_other_formulas": [{"formula": "HfSi", "space_group": "Pnma", "share_of_atoms": 0.5, "formation_energy_eV_per_atom": -0.857, "structure_is_from": "the Materials Project"}, {"formula": "Hf2GaSi", "space_group": "P2_1/m", "share_of_atoms": 0.5, "formation_energy_eV_per_atom": -0.756, "structure_is_from": "Alexandria"}], "energy_above_that_mixture_meV_per_atom": 2}, "structure": {"cell": {"a": 3.725, "b": 3.746, "c": 9.887}, "sites": [["Hf", "1a", 0, 0, 0], ["Hf", "1b", 0, 0.5, 0.288], ["Hf", "1c", 0.5, 0, 0.493], ["Hf", "1d", 0.5, 0.5, 0.7909], ["Ga", "1a", 0, 0, 0.7227], ["Si", "1b", 0, 0.5, 0.5633], ["Si", "1c", 0.5, 0, 0.2207], ["Si", "1d", 0.5, 0.5, 0.0642]], "relaxed_in": "r²SCAN", "before_relaxation": {"source": "a guess, made by putting other elements into another crystal's structure, and relaxing or resizing it with learned potentials", "space_group": "Pmm2", "cell": {"a": 3.736, "b": 3.753, "c": 9.885}, "sites": [["Hf", "1a", 0, 0, 0], ["Hf", "1b", 0, 0.5, 0.2853], ["Hf", "1c", 0.5, 0, 0.4909], ["Hf", "1d", 0.5, 0.5, 0.7883], ["Ga", "1a", 0, 0, 0.7237], ["Si", "1b", 0, 0.5, 0.5601], ["Si", "1c", 0.5, 0, 0.2192], ["Si", "1d", 0.5, 0.5, 0.0628]]}}, "notes_on_the_results": {"notes": ["The relaxed crystal is itself among the listed phases, one built by analogy with a form of La₄GaSi₃.", "No lower state came from starting with parallel spins."]}, "run_times": {"relaxation_and_ground_state": ["The learned potential PET-MAD, first guess at the structure, which DFT may not use (8 atoms): 12 s on 4 vCPUs (AMD EPYC).", "r²SCAN single point, 5 runs (8 atoms): from 18 s (240 k-points, light settings) to 45 s (704 k-points) on 4 vCPUs (AMD EPYC), summing to 2.5 min.", "r²SCAN relaxation, 2 runs (8 atoms): 16 s (288 k-points, 5 steps) and 18 s (704 k-points, 4 steps) on 16 vCPUs (AMD EPYC).", "r²SCAN single point with band energies (8 atoms, 336 k-points, bands at 300 k-points): 17 s on 16 vCPUs (AMD EPYC).", "r²SCAN single point with density of states (8 atoms, 128 k-points, 1,024-point k-mesh for the density of states): 40 s on 4 vCPUs (AMD EPYC).", "r²SCAN+SOC single point with density of states (8 atoms, 128 k-points, 1,024-point k-mesh for the density of states): 43 s on 16 vCPUs (AMD EPYC).", "Together these used 38 vCPU-minutes."]}}